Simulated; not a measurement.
{"formula": "Hf5P6", "space_group": "C2/m", "property": "optical response and colour of a metal", "method": {"name": "r²SCAN", "program": "dft", "known_error": "In our tests on 21 metals, its reflectance near 633 nm missed the measured one by 4 percentage points in the median, but by 19 to 28 in copper, TiN and AuAl₂, and in an earlier test by 38 in VN."}, "notes": ["The spectrum is that of independent particles, without local fields or spin–orbit coupling. The free electrons' damping isn't calculated, but taken as 0.1 eV. The transitions between bands are smeared by 0.1 eV, and their lifetimes, which would smooth peaks and dips, are left out.", "A reflectance is a flat surface's at normal incidence, and the colour is that of its mirror reflection in daylight. They and ε are means over polarisations. The film is free-standing and has that mean ε, and the sunlight is AM1.5G. The sphere is far smaller than the wavelength, and a value for a range is a mean over photon energy. The dip is the lowest clear local minimum from 390 to 750 nm, and its place is only rough.", "The lowest plasmon is taken as the first energy at which ε₁ rises through zero with an ε₂ under 2, or under 5 if that zero is sharp. The strongest peak of energy loss can lie far higher. Over 8 eV ε₁ often grazes zero, so the plasmon can be many eV wide, and another zero could have counted. Its energy hasn't been tested against measurement."], "structure": {"cell": {"a": 6.372, "b": 11.036, "c": 6.376, "beta": 109.47}, "sites": [["Hf", "2a", 0, 0, 0], ["Hf", "4g", 0, 0.3346, 0], ["Hf", "4h", 0, 0.1661, 0.5], ["P", "4i", 0.2543, 0, 0.7452], ["P", "8j", 0.2463, 0.3361, 0.7465]], "relaxed_in": "r²SCAN", "starting_structure": "a calculated one from the Alexandria database"}, "values": {"unscreened_plasma_energy_of_free_electrons_eV": 4.55, "least_unscreened_plasma_energy_over_polarisations_eV": 4.27, "polarisation_of_plasmon_and_onset": "in the direction in which the crystal conducts best", "lowest_plasmon_eV": 19.34, "interband_onset_eV": null, "reflectance_percent": {"450 nm": 38, "550 nm": 36, "633 nm": 38, "650 nm": 39}, "permittivity_at_633_nm": {"ε1": 4.2, "ε2": 11}, "dip_in_reflectance": {"wavelength_nm": 530, "reflectance_percent": 35}, "interband_ε2": {"0.5 eV": 19, "0.75 eV": 12, "1 eV": 10, "1.25 eV": 9.2, "1.5 eV": 12, "2 eV": 10, "3 eV": 12, "5 eV": 10}, "colour_CIELAB": {"L*": 67, "a*": 3, "b*": -2, "C*": 3}, "sunlight_absorbed_by_an_opaque_piece_percent": 53, "daylight_through_a_10_nm_film_percent": 40, "width_of_hyperbolic_range_eV": 0.0, "absorption_of_a_small_sphere_in_water_um2_per_um3": {"400 to 700 nm": 14, "700 to 1350 nm": 9.9}, "mean_interband_ε2_from_800_to_2500_nm": 12}, "ground_state": {"method": "r²SCAN", "program": "dft", "energy_above_hull_meV_per_atom": 25, "magnetic_order": "none"}, "notes_on_the_results": {"notes": ["The free electrons' plasma energy is 4.55 eV (4.8 at 53° from a, 4.6 at 34° from c and 4.3 along b). The plasmon is given for light polarised in the direction in which the crystal conducts best. That polarisation's ε₁ first rises through zero at 1.35 eV, but with an ε₂ of 9.6 that is too damped to count as a plasmon. The lowest zero that is sharp, or has little loss, is the plasmon at 19.34 eV.", "Up to 8 eV, the mean ε₂ of the transitions between bands has local peaks of 13 at 1.6 eV and 13 at 3.3 eV. For light polarised in the direction in which the crystal conducts best, the ε₂ of the transitions between bands is already over 1 at 0.3 eV, the lowest energy that is looked at, so no onset is given. A clear window, in which it stays under 1 just above the plasmon, is looked for only where the plasmon lies under 5 eV.", "At 633 nm, depending on the polarisation, the reflectance runs from 33 to 41%, a contrast of 8 points.", "Between 0.5 and 5 eV, a small sphere of it in water absorbs with its most prominent peak at 1.20 eV, where its cross-section for each volume is 12 μm² per μm³ and ε is −4.4 + 8.4i for the polarisation that absorbs most. By 5 eV that cross-section has risen further, to 43. The sphere's plasmon needs ε₁ near −3.5 and a small ε₂.", "From 5.68 eV to 5.95 eV, ε₁ is negative for one polarisation and positive for another, and that is the widest of several such stretches. But to count as hyperbolic it has to be larger in size than ε₂ in both, and no such range is 0.05 eV wide. Within that stretch it comes nearest at 5.78 eV, where ε is −0.39 + 9.9i along b and 0.35 + 9.2i perpendicular to the ab plane."]}, "run_times": {"this_property": ["r²SCAN single point with independent-particle optics (11 atoms, 288 k-points, 144-point k-mesh for the optics, 169 bands, k·p interpolation between the k-points): 46 s on 16 vCPUs (AMD EPYC)."]}}